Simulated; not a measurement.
{"formula": "BaYIn2", "space_group": "P4/mmm", "property": "orbital make-up of the electronic states", "method": {"name": "r²SCAN, with Löwdin's projections of the states", "program": "our DFT code", "known_error": "In our tests on 61 crystals, our DFT code and VASP agreed within 0.05 eV on a centre and 1 point on a share nine times in ten, but another choice of orbitals often changes a share by 10 to 60% of itself, and typically moves a centre by 0.1 eV, or by 0.3 for an early metal's d and 0.7 for a metal's p."}, "notes": ["Our DFT code projects the states on free atoms' orbitals, made orthogonal by Löwdin's method, and our own script averages over energy, so counts and shares are approximate.", "A shell's centre is the mean energy of the middle 80% of its filled states, over all its element's atoms, and its marks are the means around their 10% and 90% points. Its count includes its share of the bonds, so a formally empty shell has one too.", "Energies are from the Fermi level, and states are counted down to −17 eV. A shell may have gaps between its marks, so its centre is a mean and needn't be a level. Weight in a distant band can pull a mark far out, and the centre too.", "Densities of states are of both spins, and are converged to about 5%, except beside narrow peaks and in dips. Those at the Fermi level are averaged over about 0.1 eV, so beside a steep edge they take in its tail.", "The rest of the states lies in shells that aren't named, such as most elements' outer s, or in no orbital, as between the atoms. Most metals' empty p shells aren't projected on, so their neighbours' counts and shares take in part of that weight.", "The empty d shell of Ba is projected on for the shares, and not for the counts.", "The d shells of Ba and Y are wide enough to take in part of the neighbours' states, so their weight in the filled states and at the Fermi level can be too high.", "These states are calculated without spin–orbit coupling, which would split Ba 5p and In 5p."], "values": {"filled_shells": {"Ba 5p": {"electrons_per_atom": 5.9, "centre_eV": -14.26, "lower_mark_eV": -14.7, "upper_mark_eV": -14.0}, "Y 4d": {"electrons_per_atom": 2.0, "centre_eV": -1.99, "lower_mark_eV": -5.5, "upper_mark_eV": -0.3}, "In 5s": {"electrons_per_atom": 1.4, "centre_eV": -5.37, "lower_mark_eV": -6.9, "upper_mark_eV": -2.7}, "In 5p": {"electrons_per_atom": 2.5, "centre_eV": -1.69, "lower_mark_eV": -5.0, "upper_mark_eV": -0.5}}, "states_at_the_fermi_level_per_eV_per_atom": 0.62, "mean_states_per_eV_per_atom_in_ranges_from_the_fermi_level": {"−1.5 to 0 eV": 0.67, "−0.3 to 0 eV": 0.56, "0 to 0.3 eV": 0.69, "0 to 1.5 eV": 0.9}, "shares_at_the_fermi_level_percent": {"In 5p": 35, "Y 4d": 32, "Ba 5d": 23, "In 5s": 5, "the rest": 5}, "states_at_the_fermi_level_per_eV_per_atom_of_its_element": {"Ba 5d": 0.57, "Y 4d": 0.78, "In 5s": 0.066, "In 5p": 0.43}}, "structure": {"cell": {"a": 3.988, "c": 8.051}, "sites": [["Ba", "1a", 0, 0, 0], ["Y", "1b", 0, 0, 0.5], ["In", "2h", 0.5, 0.5, 0.298]], "relaxed_in": "r²SCAN", "starting_structure": "a calculated one from the Alexandria database"}, "ground_state": {"method": "r²SCAN", "program": "our DFT code", "energy_above_hull_meV_per_atom": 24, "magnetic_order": "none"}, "notes_on_the_results": {"notes": ["Within 1.5 eV of the Fermi level the density of states, per eV and atom and averaged over about 0.1 eV, is highest (1.47) at +1.20 eV. Within 1.5 eV of the Fermi level it is lowest (0.49) at −0.45 eV."]}, "run_times": {"this_property": ["Our DFT code, r²SCAN single point with density of states, 2 runs (4 atoms, 405 k-points, 2,312-point k-mesh for the density of states): 29 s each on 4 vCPUs (AMD EPYC).", "Of these, the runs added for the analysis of the shells (methods run: r²SCAN) used 1.9 vCPU-minutes.", "Of these, the runs added for the analysis of the Fermi level (methods run: r²SCAN) used 1.9 vCPU-minutes.", "A calculation may also rest on runs that weren't added for it."]}}